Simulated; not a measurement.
{"formula": "LaSb", "space_group": "P4/mmm", "property": "electric field gradients and quadrupole couplings", "method": {"name": "r²SCAN+rVV10", "program": "dft", "known_error": "In our tests on 74 crystals, 83 quadrupole couplings of various elements lay typically 10% from the measured ones, and within 25% four times in five, though small ones can be far off."}, "notes": ["The gradients are for atoms at rest. Vzz is the tensor's principal value of largest size. A coupling is the size of eQVzz/h, for the isotope's tabulated quadrupole moment Q (Stone, IAEA, INDC(NDS)-0833, 2021).", "Spin–orbit coupling is left out, which can move the gradients at and beside Sb. In our tests it moved some heavy elements' by next to nothing, and Bi's in Bi₂Se₃ by over half."], "caution": "Some of these results are doubtful; see the notes after them.", "structure": {"cell": {"a": 4.174, "c": 3.442}, "sites": [["La", "1a", 0, 0, 0], ["Sb", "1d", 0.5, 0.5, 0.5]], "relaxed_in": "r²SCAN+rVV10", "starting_structure": "a calculated one from the Materials Project"}, "values": {"sites": {"La": {"Vzz_1e21_V_per_m2": 8.82, "asymmetry": 0.0, "isotope": "139La", "quadrupole_coupling_size_MHz": 43.9, "highest_NQR_line_MHz": 9.42}, "Sb": {"Vzz_1e21_V_per_m2": 26.9, "asymmetry": 0.0, "Vzz_axis": "along c (towards a neighbouring Sb)", "isotope": "121Sb", "quadrupole_coupling_size_MHz": 354, "highest_NQR_line_MHz": 106}}}, "ground_state": {"method": "r²SCAN+rVV10", "program": "dft", "energy_above_hull_meV_per_atom": 285, "magnetic_order": "none"}, "notes_on_the_results": {"notes": ["By Löwdin's projections, Sb's p orbital along the axis of Vzz holds 1.07 electrons, and the two across it 1.29 each on average. These counts move charge from anions to cations, so they compare only between sites with like neighbours, and to about 0.03 electron. In our tests such counts followed large changes of a gradient, but not always those of about 10%.", "At La, a coarser mesh of k-points may change the gradient by up to a quarter, or by 0.04 × 10²¹ V/m² where it is small.", "The remaining notes are on the crystal's structure and ground state.", "The crystal lies 285 meV per atom above another structure of this formula, a measured one (COD 1537613) in space group Fm-3m."]}, "run_times": {"this_property": ["r²SCAN+rVV10 single point with electric field gradients (2 atoms, 16,606 k-points): 10 s on 16 vCPUs (AMD EPYC).", "r²SCAN+rVV10 single point with electric field gradients (2 atoms, 6,272 k-points): 18 s on 4 vCPUs (AMD EPYC).", "r²SCAN+rVV10 single point (2 atoms, 3,328 k-points): 12 s on 4 vCPUs (AMD EPYC).", "Together these used 4.7 vCPU-minutes."]}}